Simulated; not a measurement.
{"formula": "RbPt2Te3", "space_group": "R-3m", "property": "electric field gradients and quadrupole couplings", "method": {"name": "r²SCAN+rVV10", "program": "dft", "known_error": "In our tests on 74 crystals, 83 quadrupole couplings of various elements lay typically 10% from the measured ones, and within 25% four times in five, though small ones can be far off."}, "notes": ["The gradients are for atoms at rest. Vzz is the tensor's principal value of largest size. A coupling is the size of eQVzz/h, for the isotope's tabulated quadrupole moment Q (Stone, IAEA, INDC(NDS)-0833, 2021). A site's number counts its element's sites in the structure's order.", "Spin–orbit coupling is left out, which can move the gradients at and beside Pt and Te. In our tests it moved some heavy elements' by next to nothing, and Bi's in Bi₂Se₃ by over half.", "The remaining notes are on the crystal's structure and ground state.", "Without spin–orbit coupling, a narrow gap in r²SCAN+rVV10 of a compound of Sb, Te, Hg or Tl can be too wide as well as too narrow.", "With spin–orbit coupling a gap in r²SCAN+rVV10 is usually too narrow, so it needn't be nearer the real one than the gap without."], "caution": "Some of these results are doubtful; see the notes after them.", "structure": {"cell": {"a": 7.946, "c": 20.178}, "sites": [["Rb", "6c", 0, 0, 0.2084], ["Pt", "3a", 0, 0, 0], ["Pt", "9e", 0.5, 0, 0], ["Te", "18h", 0.1621, 0.8379, 0.6013]], "relaxed_in": "r²SCAN+rVV10", "starting_structure": "a calculated one, made by putting other elements into a structure from the Materials Project or the Crystallography Open Database and relaxing it with the learned potential PET-OMat"}, "values": {"sites": {"Rb": {"Vzz_1e21_V_per_m2": -2.84, "asymmetry": 0.0, "Vzz_axis": "along c", "isotope": "87Rb", "quadrupole_coupling_size_MHz": 9.17, "highest_NQR_line_MHz": 4.59}, "Pt1": {"Vzz_1e21_V_per_m2": null}, "Pt2": {"Vzz_1e21_V_per_m2": null}, "Te": {"Vzz_1e21_V_per_m2": -15.8, "asymmetry": 0.24}}}, "ground_state": {"method": "r²SCAN+rVV10", "program": "dft", "energy_above_hull_meV_per_atom": 0, "magnetic_order": "none"}, "notes_on_the_results": {"notes": ["In 10²¹ V/m², Vzz comes out as +7.68 (asymmetry 0.00) at Pt1 and +18.9 (asymmetry 0.33) at Pt2. That isn't given as a value, since it's what is left of large parts that cancel, on which our codes have disagreed."]}, "run_times": {"this_property": ["r²SCAN+rVV10 single point with electric field gradients (12 atoms, 5×5×5 k-mesh): 51 s on 4 vCPUs (Intel Xeon)."]}}